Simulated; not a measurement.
{"formula": "La(SO4)Cl", "space_group": "P2_1/c", "property": "large polarons", "method": {"name": "r²SCAN, by Fröhlich's model and Feynman's solution of it, from the band masses, the Born charges and the vibrations at Γ", "program": "dft", "known_error": "In our tests on six simple semiconductors and halides, the electrons' coupling lay within 20% of the value that follows from measurements in five (listed by Devreese, arXiv:cond-mat/0004497) and was half of it in CuCl (whose measured phonon we took from memory), and holes, edges of d or f bands and compounds of Pb, Bi or Po weren't tested."}, "notes": ["Masses are in electron masses, at the polar phonons' energy from each band edge, and α is the Fröhlich coupling. The model leaves out short-range forces, which can trap a carrier whatever its α.", "Here k is in the reciprocal vectors of the cell that is given.", "The remaining notes are on the crystal's structure and ground state.", "The gap in r²SCAN is typically 20 to 30% too narrow, by our tests."], "values": {"electron_frohlich_coupling": null, "electron_polaron_binding_meV": null, "electron_polaron_mass_m_e": null, "hole_frohlich_coupling": 8.14, "hole_polaron_binding_meV": null, "hole_polaron_mass_m_e": null, "mean_longitudinal_polar_phonon_meV": 39}, "structure": {"cell": {"a": 6.779, "b": 8.196, "c": 8.654, "beta": 114.05}, "sites": [["La", "4e", 0.1185, 0.1939, 0.2284], ["S", "4e", 0.2763, 0.5823, 0.0647], ["Cl", "4e", 0.231, 0.0348, 0.9709], ["O", "4e", 0.1312, 0.6826, 0.1156], ["O", "4e", 0.1763, 0.5854, 0.8739], ["O", "4e", 0.2841, 0.089, 0.6175], ["O", "4e", 0.4921, 0.6529, 0.1274]], "relaxed_in": "r²SCAN", "starting_structure": "a calculated one from the Materials Project"}, "ground_state": {"method": "r²SCAN", "program": "dft", "energy_above_hull_meV_per_atom": 0, "magnetic_order": "none"}, "notes_on_the_results": {"notes": ["ε∞ is 3.15 and ε₀ is 12.2, and 1/ε∞ − 1/ε₀, as a mean over directions, is 0.233. The longitudinal polar modes that screen most lie between 14 and 151 meV. One mean stands for them only roughly.", "Electrons, at the zone-boundary point k = (0.5, 0.5, 0): the conductivity mass is 86, and α uses ⟨√m⟩² = 45, over 2 bands. Summed over the polar modes, α is 31.22, and with a mean phonon of 39 meV the length √(ħ/2mω) is 1.5 Å. The polaron is bound by 4190 meV, and its mass is 2100000. With the band's anisotropy, the coupling adds to the polaron's mass, to first order, as α = 39.37 would in a round band. The bands' mixing, which is left out, would make the polaron heavier. By direction and band, the masses run from about 18 to 240 or more, so one mass stands for them only roughly. The polaron's binding and mass are unsure, since so strongly coupled a carrier may well trap itself and hop, which a large polaron's model doesn't describe. Many carriers would lie further from the edge than the band was followed, so the conductivity mass and the polaron's mass are rough. None of these numbers for the electrons counts as a value, since in r²SCAN another valley at a point near k = (0.18, 0.37, −0.42), or a flat stretch of the band, lies within 0.05 eV of their edge, and the model leaves that out.", "Holes, at Γ: the conductivity mass is 2.2, and α uses ⟨√m⟩² = 2.9. Summed over the polar modes, α is 8.14, and with a mean phonon of 38 meV the length √(ħ/2mω) is 5.9 Å. The polaron is bound by 380 meV, and its mass is 130. With the band's anisotropy, the coupling adds to the polaron's mass, to first order, as α = 11.10 would in a round band. By direction and band, the masses run from about 0.85 to 8.9 or more, so one mass stands for them only roughly. The polaron's binding and mass count as no value, since so strongly coupled a carrier may well trap itself and hop, which a large polaron's model doesn't describe.", "Each band within 0.12 eV of an edge is calculated out to 0.4 Å⁻¹ from it, and interpolated smoothly between the calculated directions. The conductivity mass is from the carriers' mean squared speed in those bands, by Boltzmann's weights. Their kT is set to two fifths of the phonons' energy, so that a parabolic band's current would be carried at that energy.", "For the coupling and the range of masses, a band is taken as a parabola in each direction, which understates α and the polaron's mass where it flattens further out. Where it doesn't reach the phonons' energy, the parabola is fitted where it comes nearest to that, and is rough. In the coupling, a split-off band counts by its Boltzmann factor at 300 K, or is left out if it's over 0.04 eV away and flat in some direction. A polaron's mass is the conductivity mass times the factor that Feynman's whole solution gives for the ellipsoid that best fits its band."]}, "run_times": {"this_property": ["r²SCAN DFPT Γ-point phonons, permittivity and Born charges with their ground state (28 atoms, 24 k-points, further k-points of its own for the field's response): 2.1 min on 16 vCPUs (Intel Xeon).", "r²SCAN single point with band energies, 4 runs (28 atoms, 24 k-points): from 6 s (bands at 15 k-points) to 29 s (bands at 105 k-points) on 16 vCPUs, summing to 62 s.", "Together these used 50 vCPU-minutes."]}}